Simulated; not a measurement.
{"formula": "CrBr3", "space_group": "R-3", "property": "the electronic and static permittivities, Born charges and optical vibrations at Γ", "method": {"name": "the dielectric response, starting from the crystal as relaxed in PBE+D3", "program": "our DFT code", "run_in": "PBE+D3", "as_run": ["Our DFT code calculated the response to a field and the vibrations at Γ by perturbation theory in PBE+D3, for the relaxed crystal, in its magnetic order."], "by_quantity": ["birefringence: PBE+D3, of the electrons alone, at long wavelengths; in size", "refractive index: PBE+D3, of the electrons alone, at long wavelengths"], "in_general": "Perturbation theory gives the electronic permittivity and, except in most magnets, the Born charges. Where it can't take the ground state's functional, another stands in. Harmonic vibrations give the ions' part. Against measurements, r²SCAN's electronic permittivity was typically 5% off (HSE06's 2%), at worst 31% high or 66% low, and the top frequency 3%. Across 120 crystals, r²SCAN's static permittivity was typically 4% off below 20, and 21% above. Our DFT code gives the electrons' response and force constants. A repeat uses VASP. Our own scripts take slopes where runs give only forces or Berry phases, impose symmetry and sum rules, find the modes, and apply Gonze and Lee's formulas.", "caveats": ["In our tests r²SCAN's ε∞ was 7% above measurement in GaAs, but 29% in Cu₂O, whose band edge has d states.", "It is sometimes given in P3, a subgroup of this structure's R-3."]}, "notes": ["Our DFT code calculated the response to a field and the vibrations at Γ by perturbation theory in PBE+D3, for the relaxed crystal, in its magnetic order."], "caution": "Some of these results are doubtful; see the notes after them.", "structure": {"cell": {"a": 6.305, "c": 18.2}, "sites": [["Cr", "6c", 0, 0, 0.1664], ["Br", "18f", -0.0177, 0.3165, 0.088]], "relaxed_in": "PBE+D3", "starting_structure": "a measured one from the Crystallography Open Database"}, "values": {"electronic_permittivity": 5.59, "static_permittivity": 6.8, "refractive_index": 2.365, "birefringence": 0.341, "lowest_optical_vibration_at_Γ_in_cm⁻¹": 71, "highest_vibration_at_Γ_without_the_longitudinal_shift_in_cm⁻¹": 295, "highest_vibration_at_Γ_with_the_longitudinal_shift_in_cm⁻¹": 302}, "notes_on_the_results": {"notes": ["Electronic permittivity ε∞, with the ions held: 6.12 in the plane of a and b and 4.55 along c, with a mean of 5.59. Well below the gap and above the vibrations, the mean gives a refractive index of 2.365, and the birefringence is 0.341, with the lower index for a field along c. In PBE+D3, whose gaps are usually too narrow, the least direct gap is only 1.49 eV, so the index and the figures that follow from it may be too large. In our tests r²SCAN's ε∞ was 7% above measurement in GaAs, but 29% in Cu₂O, whose band edge has d states.", "Born charges in e, as means over directions: Cr +2.34 (principal values +1.27, +2.88 and +2.88), Br −0.78 (principal values −1.54, −0.74 and −0.07).", "Static permittivity, with the ions free and the cell held: 7.80 in the plane of a and b and 4.79 along c, with a mean of 6.80. Of the 1.20 that the ions add to the mean, 1.04 comes from the vibration at 248 cm⁻¹ (kinetic energy 78% Cr and 22% Br). The polar vibrations' mean frequency, weighted by what each adds and taken over inverse squares, is 237 cm⁻¹. That leaves out those under 153 cm⁻¹, which together add only 0.01.", "Optical vibrations at Γ, without the longitudinal shift, in cm⁻¹: 71 (×2), 83*, 104, 110* (×2), 116, 137 (×2), 145 (×2), 153* (×2), 177*, 178, 231, 248* (×2), 271 (×2), 295*. Those marked * are infrared-active. The lowest one's kinetic energy is 100% Br, and the highest one's 79% Cr and 21% Br. With the field that a long polar wave brings, the highest frequency in any direction is 302 cm⁻¹."], "on_the_method": {"caveats": ["In PBE+D3, whose gaps are usually too narrow, the least direct gap is only 1.49 eV, so the index and the figures that follow from it may be too large.", "D3's coefficients change steeply with this crystal's size, which may have given it a false cell, energy, modulus or magnetic order."]}}, "run_times": {"this_calculation": ["Our DFT code, PBE+D3 DFPT Γ-point phonons, permittivity and Born charges with their ground state (8 atoms, 100 k-points, 144-point k-mesh for the field's response in a reduced basis, 864-point k-mesh for the sum of the electric susceptibility, spin-polarised): 96 s on 16 vCPUs (AMD EPYC)."]}}